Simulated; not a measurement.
{"step": "SiBrI3* → SiI3* + Br*", "face": "hexagonal MoSi₂(10-11)", "about": "Part of a network of reactions for the thermal atomic layer deposition of MoSi2 on itself. The slab was cut from the crystal at rev-vdW-DF2's lattice (a = 4.612, c = 6.600 Å), and is 6.8 Å thick, with its lowest 45% of atoms held and Si outermost. In rev-vdW-DF2 it had the lowest surface energy, by only 0.7%, of 24 endings of 6 low-index faces that aren't polar, each in its smallest cell, at chemical potentials midway between those of the film's equilibria with its two neighbouring solids. In rev-vdW-DF2's tests of this slab with Cl, CO and an adatom, a finer k-mesh than the energies' moved an energy of adsorption by up to 0.02 eV (1.5%), a wider cell (where the site was the same) by 0.02 eV (1.3%), and more held layers by 0.03 eV (2.0%), where the percentages are of those energies' mean size. The solid MoSi2 of a cycle's reactions is the usual form, against which this one's static energy is +0.028 eV an atom in rev-vdW-DF2. The film is taken to be this form of the crystal, though it may grow in another, or be amorphous.", "method": "Plane-wave PAW DFT in our DFT code. rev-vdW-DF2 made the structures and vibrations, from starts that learned potentials proposed, and r²SCAN+rVV10, optB88-vdW and RPBE are single points on those structures. optB88-vdW is close kin to rev-vdW-DF2, so their agreement shows little, and RPBE has no dispersion, so it binds large fragments too weakly. A star marks what is adsorbed. Each fragment is alone in its cell on a clean face, where a film that grows is crowded and rough. Energies are electronic, with no zero-point energy unless they say so. The slab is Mo18Si42, with its lowest 27 atoms held, in a cell of 1.07 nm² by 25 Å, with a dipole correction. Its k-mesh is 2×2 shifted for structures and 3×3 for energies, which are extrapolated from a Gaussian smearing of 0.2 eV. Each energy had a search for lower electronic states. rev-vdW-DF2's also tested for a magnet, and the other methods have spin only where it found one. Wavenumbers are with the slab held still, so by the reduced mass the stretch of a bond to one of its atoms is too low, by up to about half where that atom is much the lighter. Reactants and products are each at their lowest found, and apart, from runs that aren't among those timed here. For a metal complex that any cycle doses, a whole silane, H2, O2, O3 and N2O, that is only among the forms in which it lands from the gas. Free molecules and solids were relaxed in rev-vdW-DF2 too, in cells and meshes of their own, and each method has one cutoff for them and the slab. Atoms count as bonded within 1.22 times the sum of their covalent radii plus 0.1 Å, and hollows of different stacking aren't told apart.", "search": "The learned potential PET-MAD began 36 scans and 80 guesses with the bonds half made, and refined the lowest, which it also tried at 24 other places. Another learned potential climbed from 32 copies of the lowest tops. DFT tried 4 of the lowest paths, and a lower one may exist. Moves between sites and conformers are taken to be faster than the step. One calculator jumped between all these structures, which is the likely cause of any warning on its trajectory's energy.", "known_errors": ["Against 15 barriers of small molecules on Ru, Rh, Ir and NiAl, derived from measurements (three are those of functionals that match molecular beams, one of them RPBE), the mean absolute error was 0.41 eV (46% of the mean size) in rev-vdW-DF2, 0.50 (55%) in r²SCAN+rVV10, 0.35 (39%) in optB88-vdW and 0.16 (18%) in RPBE. On average rev-vdW-DF2 put the 7 from the gas 0.56 eV (77%) too low, the 5 splittings on the surface 0.29 eV (31%) too low and the 3 recombinations 0.28 eV (22%) too high. In rev-vdW-DF2, 29 differences between them of over 0.2 eV (0.87 on average) were 58% off, and 86% had the right sign. So rev-vdW-DF2 missed our pass mark (0.2 eV and 25%, with differences under 50% off and 85% right in sign). RPBE met it. Trends between faces are barely tested. No measured case had a halogen, a precursor or a large ligand, or was on Mo or a silicide.", "A random 162 steps were searched again on PET-MAD alone, about three times as hard and from another seed. In rev-vdW-DF2 its top was over 0.1 eV lower (about 14% of a typical barrier) in 24, and that much higher in 11. Only 10 of the lower ones were converged saddles that lead to the products, and those were at most 0.5 eV lower.", "As a test of the program alone, VASP made r²SCAN+rVV10 single points on the same structures for 1099 steps of smaller fragments without spin. Its barriers differed from our DFT code's by a mean 0.004 eV (0.6% of their mean size), and by at most 0.03."], "outcome": "The top is a saddle that was converged on DFT's forces, with a negative curvature along its mode. DFT relaxations from its two sides gave the structures before and after it. Those could stop at 0.05 eV/Å, so either may be a shelf and no true minimum.", "top_above_the_reactants_eV": {"r²SCAN+rVV10": 0.77, "optB88-vdW": 0.71, "RPBE": 0.81}, "top_above_the_free_molecule_eV": {"r²SCAN+rVV10": 0.04, "optB88-vdW": -0.15, "RPBE": 1.13, "signs": "differ"}, "rates": {"about": "By transition-state theory, at kT/h over the highest in free energy of the top and the two sides, with no tunnelling, diffusion or count of equivalent paths. Where two fragments meet, a constant is per site, and is to be multiplied by both coverages. The adsorbate's atoms vibrate harmonically on a rigid slab, with imaginary modes and those under 50 cm⁻¹ raised to that, which understates the entropy of what is loosely bound.", "°C": [200, 300, 400], "forward": {"rev-vdW-DF2_zero_point_change_to_the_top_eV": -0.02, "rev-vdW-DF2_prefactor_over_the_top_at_300_°C_per_s": "2.8e+12", "log10_rate_constant_per_s": {"rev-vdW-DF2": [5.6, 6.8, 7.7], "r²SCAN+rVV10": [4.4, 5.9, 6.9], "optB88-vdW": [5.1, 6.4, 7.3], "RPBE": [4.0, 5.5, 6.6], "range": [1.6, 1.3, 1.1], "range_without_RPBE": [1.2, 0.9, 0.8]}}, "backward": {"rev-vdW-DF2_zero_point_change_to_the_top_eV": 0.0, "rev-vdW-DF2_prefactor_over_the_top_at_300_°C_per_s": "5.5e+12", "log10_rate_constant_per_s": {"rev-vdW-DF2": [-11.3, -7.1, -4.1], "r²SCAN+rVV10": [-13.8, -9.2, -5.9], "optB88-vdW": [-9.6, -5.7, -3.0], "RPBE": [-3.7, -0.8, 1.2], "range": [10.1, 8.4, 7.1], "range_without_RPBE": [4.2, 3.5, 2.9]}}, "from_the_gas": {"about": "Of an ideal gas that is trapped at every collision, and then either leaves or takes this step, on 15 sites a nm².", "collisions_per_site_and_s_at_10_Pa": [3700.0, 3300.0, 3100.0], "log10_chance_per_collision": {"rev-vdW-DF2": [-4.9, -4.8, -4.7], "r²SCAN+rVV10": [-6.0, -5.8, -5.5], "optB88-vdW": [-4.0, -4.1, -4.1], "RPBE": [-17.7, -15.4, -13.7], "range": [13.7, 11.3, 9.6], "range_without_RPBE": [2.0, 1.7, 1.4]}}}, "in_rev-vdW-DF2": {"apart": {"SiBrI3*": "no bond to the slab", "Br*": "Br to 1 Mo and 1 Si", "SiI3*": "Si to 1 Mo and 2 Si; I to 1 Si; I to 1 Mo and 1 Si"}, "along_the_path": {"before": {"eV_against_the_top_on_the_structures_mesh": -0.53, "parting_Br1–Si2_Å": 2.24, "bonded": "no bond to the slab"}, "top": {"eV_against_the_top_on_the_structures_mesh": 0.0, "parting_Br1–Si2_Å": 2.42, "bonded": "Br to 1 Si"}, "after": {"eV_against_the_top_on_the_structures_mesh": -1.22, "parting_Br1–Si2_Å": 4.03, "bonded": "Br to 1 Mo and 1 Si; Si to 1 Si"}}, "at_the_top": {"bonds_to_the_slab_Å": {"Br1–Si(s)": [2.62]}, "own_bonds_Å": {"Br1–Si2": 2.42, "Si2–I3": 2.52, "Si2–I4": 2.52, "Si2–I5": 2.48}, "bader_charge_e": -0.2, "bader_charges_e": {"Br1": -0.5, "Si2": 1.37, "I3": -0.38, "I4": -0.33, "I5": -0.36}, "work_function_eV": {"clean": 5.07, "with_it": 5.28}, "largest_move_of_a_slab_atom_Å": 0.08, "wavenumbers_cm-1": "63i 15 17 20 31 38 55 61 85 88 122 125 261 314 364", "structure_Å": "Br1 0.00 0.00 2.04; Si2 0.86 -2.08 2.92; I3 0.27 -1.34 5.26; I4 -0.54 -4.17 2.81; I5 3.33 -2.24 3.12; Si(s) -0.14 -0.25 -0.56"}}, "notes": ["SiBrI3* is taken as it lands from the gas, with no full bond from its Si to the slab. A form with one may be much lower, and may be the one in which it lands on another face.", "In RPBE the reactant lies above the free molecule at this structure, so that method's rates here mean little."], "notes_on_the_results": {"doubts": ["Br* moves an atom of the slab by 0.8 Å, so it doesn't simply lie on the face as that was cut.", "SiI3* moves an atom of the slab by 0.9 Å, so it doesn't simply lie on the face as that was cut."]}, "run_times": ["a search for a fragment's poses with the learned potential PET-MAD (65 atoms): 462 s on 16 vCPUs (Intel Xeon).", "a search for a step's saddles with the learned potential PET-MAD (65 atoms): 3,327 s on 16 vCPUs (Intel Xeon).", "rev-vdW-DF2 search for a saddle and its ends in our DFT code, with the learned potential PET-MAD choosing the steps, 2 runs (65 atoms): 327 to 4,190 s each on 16 vCPUs (Intel Xeon).", "rev-vdW-DF2 relaxation of a slab in our DFT code (60 atoms): 35 s on 16 vCPUs (Intel Xeon).", "rev-vdW-DF2 single point on a slab in our DFT code, with a search for lower electronic states, 3 runs (60 to 65 atoms): 21 to 159 s each on 16 vCPUs (AMD EPYC, Intel Xeon).", "r²SCAN+rVV10 single point on a slab in our DFT code, with a search for lower electronic states, 2 runs (60 to 65 atoms): 94 to 133 s each on 16 vCPUs (Intel Xeon).", "optB88-vdW single point on a slab in our DFT code, with a search for lower electronic states, 2 runs (60 to 65 atoms): 38 to 54 s each on 16 vCPUs (Intel Xeon).", "RPBE single point on a slab in our DFT code, with a search for lower electronic states, 2 runs (60 to 65 atoms): 33 to 54 s each on 16 vCPUs (Intel Xeon).", "searches for saddles and their ends with a learned potential, and not DFT (65 atoms): 15 s on one shared H100.", "rev-vdW-DF2 force constants of an adsorbate by finite differences in our DFT code (65 atoms): 318 s on 16 vCPUs (AMD EPYC)."]}